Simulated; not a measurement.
{"formula": "PbAl2GeO6", "space_group": "C2/c", "property": "Bader charges", "method": {"name": "r²SCAN, with Bader's analysis of the density", "program": "our DFT code", "known_error": "In our tests on over 100 crystals, our DFT code's and VASP's mean charges of an element differed by 0.01 e in the median, and by about 0.3 e at most, in perchlorates, where our DFT code's match a calculation with all the electrons."}, "notes": ["Sites are numbered by element in the order of the structure's list, and are given only where an element's atoms differ by 0.05 e or more.", "A Bader charge is not an oxidation state: in a salt it's usually smaller, and in an alloy it also counts how the atoms share the space.", "Our own script averages the atoms' charges, and gives any maximum of the density on a bond between two like atoms of a non-metal or metalloid to those atoms.", "The values leave out spin–orbit coupling.", "The remaining notes are on the crystal's structure and ground state.", "The gap in r²SCAN is typically 20 to 30% too narrow, by our tests.", "With spin–orbit coupling a gap in r²SCAN is usually too narrow, so it needn't be nearer the real one than the gap without."], "structure": {"cell": {"a": 9.571, "b": 11.131, "c": 5.62, "beta": 109.66}, "sites": [["Pb", "4e", 0, 0.1502, 0.25], ["Al", "8f", 0.2401, 0.0798, 0.8488], ["Ge", "4e", 0, 0.6984, 0.25], ["O", "8f", 0.0743, 0.3739, 0.0375], ["O", "8f", 0.1369, 0.208, 0.7041], ["O", "8f", 0.1849, 0.0243, 0.097]], "relaxed_in": "r²SCAN", "starting_structure": "a calculated one from the Alexandria database"}, "values": {"mean_charges_e": {"Pb": 1.47, "Al": 2.57, "Ge": 2.49, "O": -1.52}, "charges_of_unlike_sites_e": {"O1": -1.44, "O2": -1.47, "O3": -1.64}, "mean_basin_volumes_Å3": {"Pb": 22.2, "Al": 3.6, "Ge": 7.7, "O": 17.3}}, "ground_state": {"method": "r²SCAN", "program": "our DFT code", "energy_above_hull_meV_per_atom": 75, "magnetic_order": "none"}, "run_times": {"this_property": ["Our DFT code, r²SCAN single point with Bader charges (20 atoms, 144 k-points): 23 s on 16 vCPUs (Intel Xeon)."]}}